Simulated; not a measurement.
{"material": "Ni₂In₃ on AlN(10-10)", "family": "contacts to nitride semiconductors", "design": {"semiconductor": "AlN", "face": "(10-10)", "contact": "Ni2In3"}, "name": "Ni₂In₃ on AlN(10-10)", "semiconductor": "AlN", "semiconductor_face": "(10-10)", "contact": "Ni2In3", "contact_structure": "relaxed from COD 1538148", "contact_space_group": "P-3m1", "spin": "none, so any magnetic order is left out", "terminating_element": null, "segregated_element": null, "method": "Periodic cells of alternating semiconductor and contact, each with two interfaces and its own orientation of the contact, which takes the strain. The learned potential PET-MAD chose each cell's endings and arrangement. Our DFT code then relaxed all but the semiconductor's middle in r²SCAN (PAW, 480 eV). A barrier joins r²SCAN's Fermi level to the bulk's HSE06 band edges through the electrostatic potential in that middle, with spin–orbit coupling in the valence edge. It and the interface energy are means of the cell's two interfaces. The interface energy is against the bulk semiconductor and the strained contact, whose strain energy is the learned potential's, at the chemical potentials given, which are in the middle of any range that is left free, and against the pure element for any added atoms. That with no reservoir has each cell at the potentials that favour it least, of those that the two crystals allow. A relaxation has settled once its forces are under 0.12 eV/Å and the next step promises under 0.03 eV, or once they are under 0.35 eV/Å and two steps have gained under 0.03 eV.", "check_against_measurements": {"summary": "This method failed its comparison with measurements on such contacts. Against published electron barriers of 13 contacts on GaN and AlN, it was 1.16 eV off (root mean square), though studies of n-type and p-type layers differ by more than that among themselves. Within one study, the difference between two contacts was 1.00 eV off, which is worse than the 0.42 eV of predicting none. AlGaN₂, BN, most compounds and interface energies are unchecked. That comparison came before the search was made to favour stoichiometric faces, and a rerun of most of its cases was still worse than predicting none. The calculated gaps of GaN and AlN are 3.15 and 5.61 eV, against a measured 3.43 (Liu et al., MRS Proceedings) and 6.02 (Physical Review B 82, 075208, 2010). So these values are this method's, and aren't known to be a real contact's.", "properties": {}}, "notes": ["every interface is clean and at 0 K; the search lets the outer 3 to 4 Å of each crystal mix, which for a reactive metal can take up most or all of the contact, as that may be only 11 Å thick", "the search is short and can miss the lowest arrangement, and the barriers have no image lowering or band bending", "the k-mesh is shifted to leave out the zone's centre, so states at a band's very edge aren't sampled; a negative barrier means that the Fermi level lies in the band, and its size is rough", "VASP supplied the band edges' small steps from the k-mesh to the true extrema, and the spin–orbit shift", "in choosing the cells, any more or less N than a stoichiometric face has was priced at whichever end of the semiconductor's range of chemical potentials favours it least"], "electron_barrier_eV": 2.84, "hole_barrier_eV": 2.76, "hse06_band_gap_eV": 5.61, "interface_energy_J_per_m2": 2.16, "interface_energy_with_no_reservoir_J_per_m2": 2.23, "values_are": "means over the cells", "cells_without_a_result": 0, "barrier_standard_error_eV": 0.19, "barrier_standard_error_is": "from the 0.27 eV by which such a contact's cells usually scatter", "chemical_potentials_against_the_elements_eV": {"Al": -1.63, "N": -1.63, "Ni": -0.28, "In": -0.19}, "cells": [{"contact_face": "(10-10)", "contact_strains_percent": [6.2, -5.9], "area_angstrom2": 46.3, "formula": "Al54In26N54Ni16", "electron_barrier_eV": 3.02, "hole_barrier_eV": 2.59, "interface_energy_J_per_m2": 2.17, "k_mesh": [6, 4, 1], "largest_force_eV_per_angstrom": 0.095, "relaxation_settled": true, "thickest_mixed_layer_angstrom": 0.0, "contact_atoms": 42, "contact_atoms_over_3.6_angstrom_from_the_semiconductors": 32, "structure_from_the_learned_potential": {"lattice_angstrom": [[0.0, 4.974, 0.0], [-9.318, 0.0, 0.0], [3.813, -1.371, 40.92]], "species": ["In", "In", "Ni", "Ni", "In", "In", "Ni", "Ni", "In", "In", "In", "Al", "Al", "N", "N", "N", "Al", "N", "Al", "N", "N", "Al", "Al", "Al", "N", "Al", "Al", "N", "N", "N", "N", "N", "Al", "Al", "Al", "Al", "N", "Al", "N", "Al", "N", "Al", "N", "Al", "N", "Al", "N", "Al", "N", "Al", "N", "Al", "N", "Al", "N", "Al", "N", "Al", "N", "Al", "N", "Al", "N", "Al", "N", "Al", "N", "Al", "N", "Al", "N", "Al", "N", "Al", "N", "Al", "N", "Al", "N", "Al", "N", "Al", "N", "Al", "N", "Al", "N", "Al", "N", "Al", "N", "Al", "N", "Al", "N", "Al", "Al", "Al", "N", "N", "N", "N", "Al", "N", "Al", "N", "Al", "Al", "Al", "N", "N", "Al", "N", "Al", "N", "N", "N", "Al", "Al", "In", "In", "In", "Ni", "Ni", "In", "In", "Ni", "Ni", "In", "In", "In", "In", "Ni", "Ni", "In", "In", "Ni", "Ni", "In", "In", "In", "In", "Ni", "Ni", "In", "In", "Ni", "Ni", "In", "In"], "cartesian_positions_angstrom": [[-7.011, 1.468, -16.152], [-2.203, 1.474, -16.119], [-6.844, 3.973, -15.911], [-2.402, 3.979, -15.888], [-9.278, 4.414, -14.754], [-4.617, 5.033, -14.523], [-7.064, 0.379, -13.704], [-2.165, 0.373, -13.674], [-6.407, 2.796, -13.345], [-2.867, 2.788, -13.334], [-9.291, 1.95, -13.15], [-6.26, 5.002, -11.245], [-3.059, 5.001, -11.239], [-9.32, 3.044, -11.16], [-6.228, 3.134, -11.158], [-3.09, 3.133, -11.155], [-0.014, 4.882, -11.117], [-4.66, 0.626, -10.416], [-4.66, 2.522, -10.352], [-7.785, 0.601, -10.305], [-1.544, 0.601, -10.289], [-7.76, 2.493, -10.286], [-1.559, 2.491, -10.282], [-4.66, 4.988, -8.559], [-4.659, 3.089, -8.548], [-7.764, 4.976, -8.488], [-1.557, 4.975, -8.48], [-7.767, 3.084, -8.506], [-1.552, 3.084, -8.502], [-6.201, 0.603, -7.643], [-3.121, 0.603, -7.639], [-9.318, 0.597, -7.614], [-3.117, 2.504, -7.621], [-6.203, 2.504, -7.623], [-9.318, 2.495, -7.604], [-6.207, 0.015, -5.831], [-6.21, 3.089, -5.836], [-3.111, 0.015, -5.829], [-3.108, 3.089, -5.835], [0.001, 0.01, -5.814], [0.0, 3.087, -5.825], [-7.765, 2.501, -4.931], [-7.765, 0.602, -4.931], [-4.659, 2.501, -4.931], [-4.659, 0.602, -4.931], [-1.553, 2.501, -4.931], [-1.553, 0.602, -4.931], [-4.659, 0.014, -3.138], [-4.659, 3.089, -3.138], [-1.553, 0.014, -3.138], [-1.553, 3.089, -3.138], [-7.765, 0.014, -3.138], [-7.765, 3.089, -3.138], [-6.212, 2.501, -2.242], [-6.212, 0.602, -2.242], [-3.106, 2.501, -2.242], [-3.106, 0.602, -2.242], [0.0, 2.501, -2.242], [0.0, 0.602, -2.242], [-3.106, 0.014, -0.448], [-3.106, 3.089, -0.448], [0.0, 0.014, -0.448], [0.0, 3.089, -0.448], [-6.212, 0.014, -0.448], [-6.212, 3.089, -0.448], [-4.659, 2.501, 0.448], [-4.659, 0.602, 0.448], [-1.553, 2.501, 0.448], [-1.553, 0.602, 0.448], [-7.765, 2.501, 0.448], [-7.765, 0.602, 0.448], [-1.553, 0.014, 2.242], [-1.553, 3.089, 2.242], [-7.765, 0.014, 2.242], [-7.765, 3.089, 2.242], [-4.659, 0.014, 2.242], [-4.659, 3.089, 2.242], [-3.106, 2.501, 3.138], [-3.106, 0.602, 3.138], [0.0, 2.501, 3.138], [0.0, 0.602, 3.138], [-6.212, 2.501, 3.138], [-6.212, 0.602, 3.138], [0.0, 0.014, 4.931], [0.0, 3.089, 4.931], [-6.212, 0.014, 4.931], [-6.212, 3.089, 4.931], [-3.106, 0.014, 4.931], [-3.106, 3.089, 4.931], [-1.56, 2.501, 5.828], [-1.556, 0.602, 5.835], [-7.765, 2.499, 5.816], [-7.765, 0.603, 5.826], [-4.651, 2.501, 5.828], [-4.656, 0.602, 5.835], [-7.764, 4.991, 7.606], [-4.644, 4.989, 7.62], [-1.566, 4.989, 7.62], [-7.764, 3.089, 7.623], [-4.633, 3.089, 7.637], [-1.576, 3.089, 7.638], [-6.208, 0.607, 8.498], [-6.191, 2.497, 8.473], [-0.002, 0.606, 8.5], [-0.018, 2.497, 8.475], [-3.105, 0.589, 8.554], [-3.104, 2.489, 8.575], [-6.195, 5.0, 10.284], [-0.014, 5.0, 10.286], [-6.187, 3.118, 10.287], [-0.02, 3.118, 10.292], [-3.104, 4.968, 10.354], [-3.104, 3.071, 10.44], [-7.762, 2.488, 10.961], [-7.763, 0.655, 11.093], [-4.666, 0.598, 11.169], [-1.544, 0.596, 11.173], [-4.704, 2.465, 11.287], [-1.506, 2.464, 11.292], [-7.764, 1.0, 13.317], [-4.892, 0.082, 13.328], [-1.314, 0.081, 13.337], [-5.518, 2.587, 13.743], [-0.702, 2.583, 13.756], [-3.111, 2.868, 14.615], [-7.77, 3.483, 14.816], [-5.363, 3.869, 16.086], [-0.851, 3.876, 16.097], [-5.514, 1.398, 16.131], [-0.731, 1.406, 16.159], [-7.774, 4.981, 17.407], [-3.124, 4.954, 17.214], [-7.785, 2.513, 17.415], [-3.108, 2.497, 17.331], [-0.805, 3.249, 18.638], [-5.434, 3.193, 18.606], [-7.774, 3.93, 19.866], [-3.123, 3.916, 19.841], [-7.808, 1.463, 19.958], [-3.097, 1.439, 19.843], [-0.817, 5.03, 21.182], [-5.434, 5.008, 21.046], [-0.783, 2.555, 21.189], [-5.451, 2.543, 21.154], [-3.102, 3.201, 22.391], [-7.799, 3.251, 22.42], [-0.8, 3.993, 23.687], [-5.443, 3.983, 23.583], [-0.792, 1.532, 23.815], [-5.46, 1.513, 23.598]]}, "structure_relaxed_in_r2scan": {"lattice_angstrom": [[0.0, 4.974, 0.0], [-9.318, 0.0, 0.0], [3.796, -1.314, 40.949]], "species": ["In", "In", "Ni", "Ni", "In", "In", "Ni", "Ni", "In", "In", "In", "Al", "Al", "N", "N", "N", "Al", "N", "Al", "N", "N", "Al", "Al", "Al", "N", "Al", "Al", "N", "N", "N", "N", "N", "Al", "Al", "Al", "Al", "N", "Al", "N", "Al", "N", "Al", "N", "Al", "N", "Al", "N", "Al", "N", "Al", "N", "Al", "N", "Al", "N", "Al", "N", "Al", "N", "Al", "N", "Al", "N", "Al", "N", "Al", "N", "Al", "N", "Al", "N", "Al", "N", "Al", "N", "Al", "N", "Al", "N", "Al", "N", "Al", "N", "Al", "N", "Al", "N", "Al", "N", "Al", "N", "Al", "N", "Al", "N", "Al", "Al", "Al", "N", "N", "N", "N", "Al", "N", "Al", "N", "Al", "Al", "Al", "N", "N", "Al", "N", "Al", "N", "N", "N", "Al", "Al", "In", "In", "In", "Ni", "Ni", "In", "In", "Ni", "Ni", "In", "In", "In", "In", "Ni", "Ni", "In", "In", "Ni", "Ni", "In", "In", "In", "In", "Ni", "Ni", "In", "In", "Ni", "Ni", "In", "In"], "cartesian_positions_angstrom": [[-7.004, 1.428, -16.154], [-2.195, 1.412, -16.113], [-6.845, 3.932, -15.87], [-2.385, 3.912, -15.853], [-9.278, 4.382, -14.763], [-4.616, 4.992, -14.52], [-7.072, 0.356, -13.697], [-2.167, 0.341, -13.665], [-6.33, 2.746, -13.335], [-2.96, 2.728, -13.324], [-9.295, 1.938, -13.138], [-6.264, 5.021, -11.266], [-3.054, 5.017, -11.259], [-9.318, 3.065, -11.154], [-6.23, 3.153, -11.144], [-3.086, 3.15, -11.14], [-0.008, 4.903, -11.125], [-4.66, 0.641, -10.412], [-4.659, 2.538, -10.354], [-7.784, 0.612, -10.29], [-1.54, 0.611, -10.279], [-7.762, 2.505, -10.296], [-1.555, 2.502, -10.292], [-4.66, 4.999, -8.577], [-4.659, 3.1, -8.537], [-7.762, 4.985, -8.499], [-1.557, 4.984, -8.493], [-7.767, 3.092, -8.497], [-1.551, 3.092, -8.494], [-6.199, 0.608, -7.637], [-3.122, 0.608, -7.635], [-9.317, 0.602, -7.608], [-3.115, 2.508, -7.628], [-6.203, 2.509, -7.629], [-9.317, 2.5, -7.61], [-6.207, 0.016, -5.837], [-6.21, 3.09, -5.83], [-3.111, 0.016, -5.836], [-3.108, 3.09, -5.829], [0.0, 0.012, -5.821], [0.0, 3.09, -5.818], [-7.765, 2.501, -4.931], [-7.765, 0.602, -4.931], [-4.659, 2.501, -4.931], [-4.659, 0.602, -4.931], [-1.553, 2.501, -4.931], [-1.553, 0.602, -4.931], [-4.659, 0.014, -3.138], [-4.659, 3.089, -3.138], [-1.553, 0.014, -3.138], [-1.553, 3.089, -3.138], [-7.765, 0.014, -3.138], [-7.765, 3.089, -3.138], [-6.212, 2.501, -2.242], [-6.212, 0.602, -2.242], [-3.106, 2.501, -2.242], [-3.106, 0.602, -2.242], [0.0, 2.501, -2.242], [0.0, 0.602, -2.242], [-3.106, 0.014, -0.448], [-3.106, 3.089, -0.448], [0.0, 0.014, -0.448], [0.0, 3.089, -0.448], [-6.212, 0.014, -0.448], [-6.212, 3.089, -0.448], [-4.659, 2.501, 0.448], [-4.659, 0.602, 0.448], [-1.553, 2.501, 0.448], [-1.553, 0.602, 0.448], [-7.765, 2.501, 0.448], [-7.765, 0.602, 0.448], [-1.553, 0.014, 2.242], [-1.553, 3.089, 2.242], [-7.765, 0.014, 2.242], [-7.765, 3.089, 2.242], [-4.659, 0.014, 2.242], [-4.659, 3.089, 2.242], [-3.106, 2.501, 3.138], [-3.106, 0.602, 3.138], [0.0, 2.501, 3.138], [0.0, 0.602, 3.138], [-6.212, 2.501, 3.138], [-6.212, 0.602, 3.138], [0.0, 0.014, 4.931], [0.0, 3.089, 4.931], [-6.212, 0.014, 4.931], [-6.212, 3.089, 4.931], [-3.106, 0.014, 4.931], [-3.106, 3.089, 4.931], [-1.56, 2.499, 5.836], [-1.555, 0.6, 5.828], [-7.765, 2.499, 5.822], [-7.765, 0.603, 5.818], [-4.652, 2.499, 5.835], [-4.656, 0.6, 5.827], [-7.764, 4.99, 7.61], [-4.646, 4.987, 7.625], [-1.564, 4.986, 7.626], [-7.764, 3.089, 7.614], [-4.635, 3.086, 7.634], [-1.573, 3.086, 7.635], [-6.208, 0.607, 8.486], [-6.196, 2.497, 8.487], [-0.002, 0.606, 8.489], [-0.014, 2.497, 8.49], [-3.104, 0.59, 8.536], [-3.104, 2.488, 8.591], [-6.197, 5.0, 10.287], [-0.012, 4.999, 10.29], [-6.195, 3.117, 10.28], [-0.012, 3.115, 10.285], [-3.103, 4.965, 10.349], [-3.103, 3.069, 10.434], [-7.76, 2.497, 11.005], [-7.763, 0.658, 11.08], [-4.664, 0.601, 11.14], [-1.545, 0.599, 11.147], [-4.71, 2.468, 11.301], [-1.498, 2.466, 11.306], [-7.767, 0.967, 13.303], [-4.835, 0.109, 13.321], [-1.377, 0.103, 13.332], [-5.53, 2.604, 13.745], [-0.702, 2.593, 13.765], [-3.119, 2.859, 14.599], [-7.774, 3.465, 14.823], [-5.36, 3.893, 16.099], [-0.886, 3.889, 16.09], [-5.512, 1.423, 16.129], [-0.73, 1.42, 16.169], [-7.757, 5.003, 17.402], [-3.133, 4.981, 17.241], [-7.802, 2.534, 17.396], [-3.11, 2.529, 17.305], [-0.809, 3.278, 18.654], [-5.431, 3.199, 18.629], [-7.761, 3.925, 19.841], [-3.129, 3.926, 19.859], [-7.826, 1.46, 19.969], [-3.088, 1.452, 19.84], [-0.831, 5.031, 21.217], [-5.425, 5.023, 21.059], [-0.794, 2.559, 21.19], [-5.486, 2.558, 21.181], [-3.112, 3.198, 22.403], [-7.817, 3.264, 22.424], [-0.813, 3.99, 23.736], [-5.441, 3.975, 23.608], [-0.792, 1.534, 23.818], [-5.49, 1.508, 23.611]]}}, {"contact_face": "(10-10)", "contact_strains_percent": [-5.6, -5.9], "area_angstrom2": 61.8, "formula": "Al72In31N72Ni19", "electron_barrier_eV": 2.67, "hole_barrier_eV": 2.94, "interface_energy_J_per_m2": 2.16, "k_mesh": [6, 2, 1], "largest_force_eV_per_angstrom": 0.082, "relaxation_settled": true, "thickest_mixed_layer_angstrom": 0.0, "contact_atoms": 50, "contact_atoms_over_3.6_angstrom_from_the_semiconductors": 36, "structure_from_the_learned_potential": {"lattice_angstrom": [[0.0, 4.974, 0.0], [-12.424, 0.0, 0.0], [-5.571, 1.003, 39.358]], "species": ["Ni", "Ni", "Ni", "In", "In", "In", "In", "In", "In", "Ni", "Ni", "In", "In", "In", "In", "Al", "Al", "N", "Al", "N", "N", "N", "Al", "N", "N", "Al", "N", "Al", "N", "Al", "Al", "Al", "Al", "N", "N", "Al", "N", "Al", "N", "N", "N", "N", "N", "Al", "Al", "Al", "Al", "Al", "N", "Al", "N", "Al", "N", "Al", "N", "Al", "N", "Al", "N", "Al", "N", "Al", "N", "Al", "N", "Al", "N", "Al", "N", "Al", "N", "Al", "N", "Al", "N", "Al", "N", "Al", "N", "Al", "N", "Al", "N", "Al", "N", "Al", "N", "Al", "N", "Al", "N", "Al", "N", "Al", "N", "Al", "N", "Al", "N", "Al", "N", "Al", "N", "Al", "N", "Al", "N", "Al", "N", "Al", "N", "Al", "N", "Al", "N", "Al", "N", "Al", "N", "Al", "N", "Al", "N", "Al", "N", "Al", "N", "Al", "Al", "Al", "Al", "N", "N", "N", "N", "N", "N", "Al", "Al", "Al", "N", "Al", "N", "Al", "Al", "N", "N", "Al", "N", "Al", "N", "N", "Al", "Al", "N", "N", "Al", "Al", "N", "Ni", "In", "In", "In", "Ni", "In", "In", "In", "Ni", "Ni", "Ni", "In", "In", "In", "In", "In", "In", "Ni", "Ni", "Ni", "Ni", "Ni", "Ni", "In", "In", "In", "In", "In", "In", "In", "In", "In", "Ni", "Ni", "Ni"], "cartesian_positions_angstrom": [[-10.437, 4.287, -16.445], [-6.294, 4.288, -16.469], [-2.179, 4.293, -16.45], [-6.306, 1.792, -16.253], [-2.095, 1.772, -16.088], [-10.518, 1.77, -16.08], [-0.088, 4.413, -14.93], [-8.245, 4.757, -14.875], [-4.382, 4.808, -14.83], [-2.181, 0.366, -13.724], [-10.402, 0.324, -13.686], [-6.233, 2.586, -13.392], [-2.984, 2.738, -13.279], [-9.437, 2.64, -13.253], [-0.019, 2.004, -13.179], [-3.023, 4.982, -11.261], [-9.413, 4.971, -11.256], [-6.216, 3.114, -11.205], [-12.409, 4.887, -11.166], [-0.002, 3.044, -11.169], [-3.092, 3.119, -11.116], [-9.339, 3.111, -11.114], [-6.214, 4.936, -11.06], [-7.802, 0.614, -10.402], [-4.63, 0.619, -10.398], [-4.647, 2.512, -10.333], [-1.522, 0.595, -10.305], [-7.781, 2.509, -10.33], [-10.894, 0.593, -10.282], [-1.546, 2.485, -10.277], [-10.883, 2.481, -10.269], [-4.641, 4.982, -8.524], [-7.785, 4.98, -8.523], [-4.665, 3.087, -8.541], [-7.762, 3.085, -8.539], [-1.545, 4.971, -8.49], [-1.549, 3.08, -8.498], [-10.878, 4.969, -8.478], [-10.877, 3.079, -8.492], [-6.213, 0.599, -7.666], [-3.109, 0.602, -7.634], [-9.314, 0.601, -7.628], [-0.003, 0.596, -7.606], [-6.212, 2.502, -7.629], [-3.109, 2.501, -7.617], [-9.316, 2.499, -7.614], [-0.002, 2.49, -7.594], [-6.212, 0.015, -5.832], [-6.212, 3.087, -5.843], [-3.106, 0.013, -5.82], [-3.109, 3.088, -5.835], [-0.0, 0.009, -5.809], [-0.0, 3.089, -5.818], [-9.317, 0.013, -5.817], [-9.315, 3.089, -5.833], [-7.765, 2.501, -4.931], [-7.765, 0.602, -4.931], [-4.659, 2.501, -4.931], [-4.659, 0.602, -4.931], [-1.553, 2.501, -4.931], [-1.553, 0.602, -4.931], [-10.871, 2.501, -4.931], [-10.871, 0.602, -4.931], [-4.659, 0.014, -3.138], [-4.659, 3.089, -3.138], [-1.553, 0.014, -3.138], [-1.553, 3.089, -3.138], [-10.871, 0.014, -3.138], [-10.871, 3.089, -3.138], [-7.765, 0.014, -3.138], [-7.765, 3.089, -3.138], [-6.212, 2.501, -2.242], [-6.212, 0.602, -2.242], [-3.106, 2.501, -2.242], [-3.106, 0.602, -2.242], [0.0, 2.501, -2.242], [0.0, 0.602, -2.242], [-9.318, 2.501, -2.242], [-9.318, 0.602, -2.242], [-3.106, 0.014, -0.448], [-3.106, 3.089, -0.448], [0.0, 0.014, -0.448], [0.0, 3.089, -0.448], [-9.318, 0.014, -0.448], [-9.318, 3.089, -0.448], [-6.212, 0.014, -0.448], [-6.212, 3.089, -0.448], [-4.659, 2.501, 0.448], [-4.659, 0.602, 0.448], [-1.553, 2.501, 0.448], [-1.553, 0.602, 0.448], [-10.871, 2.501, 0.448], [-10.871, 0.602, 0.448], [-7.765, 2.501, 0.448], [-7.765, 0.602, 0.448], [-1.553, 0.014, 2.242], [-1.553, 3.089, 2.242], [-10.871, 0.014, 2.242], [-10.871, 3.089, 2.242], [-7.765, 0.014, 2.242], [-7.765, 3.089, 2.242], [-4.659, 0.014, 2.242], [-4.659, 3.089, 2.242], [-3.106, 2.501, 3.138], [-3.106, 0.602, 3.138], [0.0, 2.501, 3.138], [0.0, 0.602, 3.138], [-9.318, 2.501, 3.138], [-9.318, 0.602, 3.138], [-6.212, 2.501, 3.138], [-6.212, 0.602, 3.138], [0.0, 0.014, 4.931], [0.0, 3.089, 4.931], [-9.318, 0.014, 4.931], [-9.318, 3.089, 4.931], [-6.212, 0.014, 4.931], [-6.212, 3.089, 4.931], [-3.106, 0.014, 4.931], [-3.106, 3.089, 4.931], [-1.55, 2.502, 5.831], [-1.554, 0.6, 5.85], [-10.876, 2.499, 5.818], [-10.878, 0.602, 5.828], [-7.764, 2.499, 5.81], [-7.763, 0.604, 5.816], [-4.656, 2.501, 5.82], [-4.654, 0.603, 5.834], [-7.762, 4.988, 7.591], [-10.891, 4.984, 7.61], [-4.643, 4.99, 7.617], [-1.55, 4.988, 7.641], [-7.759, 3.089, 7.615], [-10.891, 3.086, 7.624], [-4.644, 3.09, 7.636], [-1.543, 3.087, 7.653], [-9.326, 0.599, 8.46], [-6.202, 0.602, 8.487], [-9.326, 2.487, 8.465], [-6.209, 2.494, 8.485], [-3.096, 2.496, 8.513], [-3.102, 0.602, 8.564], [-12.415, 2.488, 8.541], [-0.008, 0.59, 8.567], [-9.324, 4.976, 10.231], [-6.216, 4.996, 10.27], [-9.331, 3.096, 10.264], [-6.209, 3.11, 10.329], [-3.112, 5.002, 10.368], [-3.092, 3.109, 10.36], [-12.411, 4.975, 10.371], [-12.397, 3.076, 10.404], [-7.777, 0.618, 11.027], [-7.801, 2.458, 11.08], [-4.664, 2.477, 11.134], [-10.838, 0.573, 11.157], [-4.69, 0.633, 11.171], [-1.546, 2.469, 11.184], [-10.799, 2.429, 11.239], [-1.558, 0.621, 11.252], [-7.8, 0.854, 12.922], [-10.233, 4.818, 13.213], [-5.304, 0.336, 13.314], [-1.577, 0.187, 13.421], [-9.809, 2.293, 13.645], [-3.615, 2.981, 14.153], [-7.526, 3.341, 14.128], [-12.245, 2.967, 14.222], [-11.956, 0.573, 15.038], [-3.535, 0.549, 15.106], [-7.73, 0.894, 15.171], [-9.889, 1.518, 16.233], [-5.603, 1.403, 16.344], [-1.528, 1.386, 16.365], [-7.741, 4.188, 17.269], [-11.894, 4.152, 17.284], [-3.585, 4.116, 17.33], [-7.755, 1.697, 17.766], [-11.88, 1.663, 17.833], [-3.574, 1.633, 17.852], [-9.802, 0.345, 18.743], [-1.518, 0.313, 18.894], [-5.666, 0.322, 18.884], [-9.815, 2.849, 19.08], [-1.499, 2.817, 19.123], [-5.689, 2.821, 19.065], [-11.844, 0.927, 20.332], [-3.593, 1.016, 20.369], [-7.766, 1.005, 20.321], [-9.743, 4.155, 21.646], [-1.58, 4.161, 21.64], [-5.674, 4.167, 21.565], [-9.795, 1.667, 21.901], [-1.514, 1.668, 21.886], [-5.679, 1.674, 21.834]]}, "structure_relaxed_in_r2scan": {"lattice_angstrom": [[0.0, 4.974, 0.0], [-12.424, 0.0, 0.0], [-5.618, 0.896, 39.433]], "species": ["Ni", "Ni", "Ni", "In", "In", "In", "In", "In", "In", "Ni", "Ni", "In", "In", "In", "In", "Al", "Al", "N", "Al", "N", "N", "N", "Al", "N", "N", "Al", "N", "Al", "N", "Al", "Al", "Al", "Al", "N", "N", "Al", "N", "Al", "N", "N", "N", "N", "N", "Al", "Al", "Al", "Al", "Al", "N", "Al", "N", "Al", "N", "Al", "N", "Al", "N", "Al", "N", "Al", "N", "Al", "N", "Al", "N", "Al", "N", "Al", "N", "Al", "N", "Al", "N", "Al", "N", "Al", "N", "Al", "N", "Al", "N", "Al", "N", "Al", "N", "Al", "N", "Al", "N", "Al", "N", "Al", "N", "Al", "N", "Al", "N", "Al", "N", "Al", "N", "Al", "N", "Al", "N", "Al", "N", "Al", "N", "Al", "N", "Al", "N", "Al", "N", "Al", "N", "Al", "N", "Al", "N", "Al", "N", "Al", "N", "Al", "N", "Al", "Al", "Al", "Al", "N", "N", "N", "N", "N", "N", "Al", "Al", "Al", "N", "Al", "N", "Al", "Al", "N", "N", "Al", "N", "Al", "N", "N", "Al", "Al", "N", "N", "Al", "Al", "N", "Ni", "In", "In", "In", "Ni", "In", "In", "In", "Ni", "Ni", "Ni", "In", "In", "In", "In", "In", "In", "Ni", "Ni", "Ni", "Ni", "Ni", "Ni", "In", "In", "In", "In", "In", "In", "In", "In", "In", "Ni", "Ni", "Ni"], "cartesian_positions_angstrom": [[-10.44, 4.295, -16.508], [-6.292, 4.318, -16.524], [-2.154, 4.308, -16.52], [-6.308, 1.823, -16.318], [-2.111, 1.789, -16.072], [-10.477, 1.78, -16.074], [-0.078, 4.41, -14.943], [-8.234, 4.719, -14.91], [-4.393, 4.738, -14.845], [-2.194, 0.351, -13.728], [-10.375, 0.329, -13.7], [-6.222, 2.21, -13.266], [-3.038, 2.695, -13.246], [-9.383, 2.625, -13.238], [-0.019, 2.01, -13.186], [-3.032, 5.0, -11.271], [-9.403, 4.988, -11.271], [-6.214, 3.153, -11.187], [-12.414, 4.905, -11.161], [-0.002, 3.062, -11.164], [-3.091, 3.14, -11.094], [-9.338, 3.13, -11.099], [-6.214, 4.987, -11.159], [-7.797, 0.63, -10.387], [-4.634, 0.635, -10.384], [-4.656, 2.535, -10.327], [-1.525, 0.603, -10.298], [-7.772, 2.531, -10.327], [-10.895, 0.6, -10.282], [-1.546, 2.494, -10.283], [-10.882, 2.49, -10.281], [-4.648, 4.993, -8.547], [-7.778, 4.991, -8.548], [-4.664, 3.097, -8.522], [-7.763, 3.095, -8.523], [-1.55, 4.977, -8.501], [-1.548, 3.085, -8.49], [-10.874, 4.975, -8.493], [-10.877, 3.084, -8.488], [-6.213, 0.606, -7.659], [-3.112, 0.605, -7.631], [-9.311, 0.603, -7.627], [-0.002, 0.597, -7.606], [-6.213, 2.509, -7.629], [-3.111, 2.505, -7.621], [-9.314, 2.503, -7.62], [-0.001, 2.494, -7.6], [-6.212, 0.017, -5.842], [-6.212, 3.089, -5.834], [-3.108, 0.014, -5.829], [-3.108, 3.09, -5.828], [-0.001, 0.01, -5.817], [-0.0, 3.088, -5.816], [-9.316, 0.014, -5.827], [-9.316, 3.089, -5.828], [-7.765, 2.501, -4.931], [-7.765, 0.602, -4.931], [-4.659, 2.501, -4.931], [-4.659, 0.602, -4.931], [-1.553, 2.501, -4.931], [-1.553, 0.602, -4.931], [-10.871, 2.501, -4.931], [-10.871, 0.602, -4.931], [-4.659, 0.014, -3.138], [-4.659, 3.089, -3.138], [-1.553, 0.014, -3.138], [-1.553, 3.089, -3.138], [-10.871, 0.014, -3.138], [-10.871, 3.089, -3.138], [-7.765, 0.014, -3.138], [-7.765, 3.089, -3.138], [-6.212, 2.501, -2.242], [-6.212, 0.602, -2.242], [-3.106, 2.501, -2.242], [-3.106, 0.602, -2.242], [0.0, 2.501, -2.242], [0.0, 0.602, -2.242], [-9.318, 2.501, -2.242], [-9.318, 0.602, -2.242], [-3.106, 0.014, -0.448], [-3.106, 3.089, -0.448], [0.0, 0.014, -0.448], [0.0, 3.089, -0.448], [-9.318, 0.014, -0.448], [-9.318, 3.089, -0.448], [-6.212, 0.014, -0.448], [-6.212, 3.089, -0.448], [-4.659, 2.501, 0.448], [-4.659, 0.602, 0.448], [-1.553, 2.501, 0.448], [-1.553, 0.602, 0.448], [-10.871, 2.501, 0.448], [-10.871, 0.602, 0.448], [-7.765, 2.501, 0.448], [-7.765, 0.602, 0.448], [-1.553, 0.014, 2.242], [-1.553, 3.089, 2.242], [-10.871, 0.014, 2.242], [-10.871, 3.089, 2.242], [-7.765, 0.014, 2.242], [-7.765, 3.089, 2.242], [-4.659, 0.014, 2.242], [-4.659, 3.089, 2.242], [-3.106, 2.501, 3.138], [-3.106, 0.602, 3.138], [0.0, 2.501, 3.138], [0.0, 0.602, 3.138], [-9.318, 2.501, 3.138], [-9.318, 0.602, 3.138], [-6.212, 2.501, 3.138], [-6.212, 0.602, 3.138], [0.0, 0.014, 4.931], [0.0, 3.089, 4.931], [-9.318, 0.014, 4.931], [-9.318, 3.089, 4.931], [-6.212, 0.014, 4.931], [-6.212, 3.089, 4.931], [-3.106, 0.014, 4.931], [-3.106, 3.089, 4.931], [-1.55, 2.505, 5.84], [-1.553, 0.603, 5.844], [-10.876, 2.501, 5.826], [-10.878, 0.604, 5.824], [-7.763, 2.501, 5.818], [-7.763, 0.606, 5.81], [-4.655, 2.504, 5.827], [-4.653, 0.606, 5.826], [-7.761, 4.996, 7.596], [-10.889, 4.992, 7.616], [-4.64, 5.001, 7.619], [-1.548, 4.999, 7.646], [-7.756, 3.096, 7.611], [-10.889, 3.094, 7.622], [-4.639, 3.1, 7.63], [-1.541, 3.097, 7.651], [-9.323, 0.611, 8.453], [-6.201, 0.616, 8.471], [-9.323, 2.499, 8.476], [-6.202, 2.507, 8.496], [-3.094, 2.513, 8.533], [-3.1, 0.616, 8.551], [-12.414, 2.504, 8.56], [-0.004, 0.604, 8.559], [-9.32, 4.998, 10.239], [-6.21, 5.021, 10.267], [-9.326, 3.116, 10.256], [-6.197, 3.133, 10.311], [-3.108, 5.03, 10.37], [-3.085, 3.133, 10.352], [-12.41, 5.002, 10.379], [-12.394, 3.101, 10.398], [-7.77, 0.652, 11.007], [-7.787, 2.489, 11.078], [-4.656, 2.515, 11.172], [-10.832, 0.602, 11.148], [-4.688, 0.668, 11.154], [-1.538, 2.518, 11.236], [-10.791, 2.458, 11.252], [-1.554, 0.658, 11.245], [-7.81, 0.905, 12.918], [-10.259, 4.839, 13.218], [-5.312, 0.272, 13.29], [-1.62, 0.127, 13.408], [-9.83, 2.319, 13.669], [-3.626, 2.93, 14.11], [-7.567, 3.408, 14.084], [-12.29, 2.914, 14.179], [-12.014, 0.519, 15.027], [-3.559, 0.51, 15.093], [-7.795, 0.986, 15.172], [-9.959, 1.485, 16.237], [-5.632, 1.304, 16.34], [-1.569, 1.307, 16.383], [-7.799, 4.135, 17.205], [-11.923, 4.097, 17.274], [-3.608, 4.061, 17.311], [-7.794, 1.639, 17.783], [-11.924, 1.609, 17.858], [-3.621, 1.573, 17.887], [-9.816, 0.301, 18.682], [-1.566, 0.25, 18.898], [-5.723, 0.278, 18.873], [-9.85, 2.808, 19.079], [-1.534, 2.754, 19.112], [-5.729, 2.784, 19.025], [-11.862, 0.841, 20.344], [-3.659, 0.951, 20.4], [-7.797, 0.954, 20.351], [-9.767, 4.059, 21.672], [-1.631, 4.071, 21.642], [-5.711, 4.036, 21.597], [-9.827, 1.566, 21.987], [-1.561, 1.572, 21.924], [-5.718, 1.549, 21.974]]}}], "notes_on_the_results": {"notes": ["the search could add or remove atoms at the chemical potentials given, as if from a reservoir, and the interface energy includes what that gained; had the two crystals been their only source, with pure elements left over, the same cells would give 2.23 J/m², or less if those elements reacted in turn"]}, "run_times": ["structure search with the learned potential PET-MAD, 2 runs (150 to 194 atoms): 744 to 822 s each on 16 vCPUs (AMD EPYC, Intel Xeon).", "r²SCAN relaxation in our DFT code, 2 runs (150 to 194 atoms): 201 to 747 s each on 16 vCPUs (AMD EPYC).", "r²SCAN single point in our DFT code (150 atoms): 664 s on 16 vCPUs (AMD EPYC).", "r²SCAN single point in our DFT code (194 atoms): 144 s on 16 vCPUs (AMD EPYC)."]}